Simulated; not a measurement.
{"formula": "Cr2CAs", "space_group": "R-3m", "property": "altermagnetism and spin splitting", "method": {"name": "r²SCAN", "program": "dft", "known_error": "Its classing of a given order agreed with a second analysis for all 137 antiferromagnets in our tests, so it is as sure as the calculated order and structure."}, "notes": ["In the calculated order, spins are opposed in all of the Cr–Cr pairs at 2.70 Å and in none at 3.11 Å. The real crystal's pattern can be another.", "The remaining notes are on the crystal's structure and ground state.", "r²SCAN puts the magnetic metals Cr, Fe and Co too low in energy beside many of their compounds, so one that has been made can seem unstable, most of all where that element is among its competing phases.", "r²SCAN can give a metal moments that are too large, or that the real one lacks, and can choose the wrong order."], "caution": "The crystal's structure or ground state is in some doubt; see the notes after the results.", "values": {"is_altermagnet": false, "largest_spin_moment_within_a_sphere_μB": 2.06}, "structure": {"cell": {"a": 3.115, "c": 17.227}, "sites": [["Cr", "6c", 0, 0, 0.275], ["C", "3a", 0, 0, 0], ["As", "3b", 0, 0, 0.5]], "relaxed_in": "r²SCAN", "starting_structure": "a calculated one from the Alexandria database"}, "ground_state": {"method": "r²SCAN", "program": "dft", "energy_above_hull_meV_per_atom": 112, "magnetic_order": "antiferromagnetic"}, "notes_on_the_results": {"notes": ["It isn't an altermagnet, since a translation takes one spin's atoms to the other's, which makes the two spins' bands the same at every k-point. None of the orders that were searched is one.", "The remaining notes are on the crystal's structure and ground state.", "Another structure of this formula, one built by analogy with a form of V₂CAs, in space group P6_3/mmc, lies 41 meV per atom below the crystal."]}}